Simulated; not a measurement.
{"material": "amorphous Ta₇₆Ba₁₅Ge₉ oxide", "nominal_atomic_percent": {"Ba": 4.64, "Ge": 2.79, "O": 69.04, "Ta": 23.53}, "how_its_cells_were_made": "The learned potential PET-MAD-S 1.6 cooled 6 melts of about 102 atoms (starting temperature 4200 to 4500 K) at 93 to 98 K/ps, with its pressure corrected to DFT's, to 45% of their starting temperature, and then to 300 K in a few ps. VASP, in r²SCAN+rVV10 without spin, then relaxed each glass's atoms and volume at 0 K. Springs kept the hot anions from pairing. So fast a quench leaves more disorder than a real glass has, and the composition may really crystallise or unmix.", "cell": "Number 3 of 6. One cell's values scatter about the glass's.", "atoms_in_the_cell": {"Ba": 5, "Ge": 3, "O": 71, "Ta": 24}, "structure": {"method": "A learned potential's quench, last relaxed in r²SCAN+rVV10 by our DFT code.", "cubic_cell_side_angstrom": 11.449, "positions_angstrom": {"Ba": [[2.07, 6.55, 7.04], [7.9, 7.03, 3.91], [7.37, 3.92, 9.78], [1.88, 10.4, 8.66], [3.96, 0.72, 0.75]], "Ge": [[1.33, 3.72, 9.25], [10.58, 1.89, 7.74], [0.89, 3.06, 0.58]], "O": [[6.19, 8.7, 9.63], [11.39, 4.49, 0.54], [10.34, 3.13, 6.56], [11.21, 0.53, 6.87], [2.08, 3.12, 10.72], [4.62, 2.78, 8.82], [8.8, 10.12, 8.0], [0.07, 5.39, 5.39], [9.7, 5.09, 8.29], [5.38, 9.95, 5.8], [0.05, 7.02, 11.18], [0.75, 2.16, 4.48], [6.86, 1.19, 9.92], [2.1, 1.65, 6.94], [2.43, 4.06, 7.95], [5.63, 4.26, 0.47], [10.36, 6.06, 2.74], [5.48, 6.06, 9.87], [3.42, 9.21, 3.62], [2.23, 8.59, 10.48], [4.14, 0.06, 9.48], [2.94, 5.82, 11.04], [0.13, 10.84, 4.45], [11.05, 1.83, 0.36], [8.61, 1.62, 3.46], [7.18, 8.3, 7.14], [9.07, 1.62, 8.58], [5.52, 10.1, 0.66], [9.54, 7.01, 6.29], [10.09, 0.08, 1.67], [10.39, 11.27, 9.8], [9.87, 8.84, 3.24], [6.95, 2.84, 7.19], [4.37, 7.53, 7.63], [1.6, 11.36, 11.14], [0.6, 5.28, 9.26], [8.18, 10.41, 10.96], [3.68, 7.55, 1.24], [0.22, 2.4, 9.01], [5.44, 7.47, 4.1], [7.77, 10.6, 2.42], [7.77, 4.93, 2.22], [11.15, 7.6, 8.52], [2.79, 0.75, 4.16], [10.44, 3.45, 2.65], [6.78, 11.24, 7.95], [4.66, 1.22, 6.78], [6.11, 7.29, 0.58], [7.31, 0.15, 5.19], [2.65, 6.5, 4.38], [6.87, 5.69, 7.53], [1.76, 2.14, 1.78], [9.16, 5.56, 11.15], [3.14, 3.32, 5.17], [0.45, 7.86, 4.66], [8.85, 7.46, 9.26], [8.81, 9.42, 5.52], [11.08, 9.31, 6.85], [4.08, 2.99, 2.63], [6.43, 2.02, 2.16], [2.45, 10.55, 6.02], [1.53, 4.54, 3.1], [10.92, 9.53, 0.56], [8.39, 4.8, 5.42], [6.15, 4.0, 4.3], [5.16, 0.02, 3.5], [8.71, 3.03, 0.72], [8.27, 8.3, 1.07], [4.7, 5.59, 2.34], [4.74, 4.46, 6.62], [1.32, 7.25, 2.13]], "Ta": [[10.44, 6.29, 9.8], [10.75, 9.31, 5.01], [6.71, 9.01, 11.4], [0.7, 6.24, 3.59], [1.23, 0.69, 5.54], [9.96, 4.98, 6.4], [4.79, 5.99, 0.26], [5.96, 7.22, 8.36], [3.9, 10.61, 4.72], [5.35, 1.07, 8.62], [5.78, 3.82, 2.46], [11.28, 11.34, 11.42], [9.61, 1.99, 1.94], [2.32, 2.89, 3.54], [6.99, 0.54, 3.36], [9.51, 4.87, 1.46], [9.52, 8.29, 7.67], [6.58, 4.29, 6.23], [1.9, 7.29, 0.2], [3.65, 2.89, 6.97], [8.34, 0.0, 9.34], [9.38, 9.63, 1.67], [3.9, 7.28, 3.22], [7.19, 10.13, 6.42]]}}, "density": {"method": "The volume that VASP's r²SCAN+rVV10 gave after the learned potential's quench.", "known_error": "It was 4% from the measured density (root mean square) in 45 oxide glasses and dense films.", "g_per_cm3": 7.06}, "thermal_conductivity": {"method": "Calculated by the harmonic theory of Allen and Feldman, in r²SCAN+rVV10 without spin, by our plane-wave PAW DFT code. That relaxed the cell's atoms again at its volume, to 0.003 eV/Å, and found its force constants by perturbation theory, at 500 eV and Γ. They were interpolated to 4×4×4 wavevectors, with the long-ranged forces of the Born charges. A mode's diffusivity sums its couplings to the others by the heat flux, and we gave that sum's delta function a Gaussian's standard deviation of 1 meV, which is four spacings of the lower half of the modes. The modes have Bose–Einstein statistics, and the structure is frozen at every temperature. Anharmonicity, the long free paths of sound waves, any electrons' heat and a film's interfaces are left out.", "known_error": "It usually reads low, and it failed its check on films. For about 55 bulk oxide glasses at room temperature, it gave a median 0.8 of the measured value, and 0.65 to 1.1 for eight in ten. About a quarter of those were measured as diffusivities, which we multiplied by our own heat capacities. For 19 oxide and nitride films the median was 0.8 too, but that range was 0.5 to 1.6, and it predicted the changes between one laboratory's films no better than assuming none. In–Zn and In–Ga–Zn oxides read 0.45 to 0.75, and no oxide of Hf or Zr could be checked. Other temperatures are nearly unchecked, and the cold values can be much lower still, as Si₃N₄'s was at 100 K.", "at_300_k_w_per_m_k": 0.607, "along_x_y_and_z_at_300_k_w_per_m_k": [0.629, 0.585, 0.608], "by_temperature_w_per_m_k": {"100 K": 0.342, "150 K": 0.442, "200 K": 0.514, "250 K": 0.567, "300 K": 0.607, "400 K": 0.66, "500 K": 0.692, "600 K": 0.712}}, "dielectric_response": {"method": "Perturbation theory in r²SCAN+rVV10 by our DFT code, on a shifted 2×2×2 mesh, with the ions' part from the harmonic modes at Γ. One soft mode can dominate that part in a cell.", "known_error": "These weren't themselves checked against measurements. In 356 oxide cells both constants were a median 2% above those of a method in VASP, whose static constant erred by about 25% against measured oxides. That one was 1.6 to 1.8 times too high for five of nine films with much La or Zr, and only 0.4 to 0.6 of the four highest measured constants, those of Nb₂O₅, SrTa₂O₆, LaLuO₃ and a bismuth borate.", "electronic_dielectric_constant": 3.93, "static_dielectric_constant": 18.4, "mean_born_charges_e": {"Ba": 2.93, "Ge": 3.7, "O": -2.32, "Ta": 5.79}}, "run_times": ["r²SCAN+rVV10 relaxation, perturbation theory with a field and Allen–Feldman sums in our DFT code (103 atoms): 652 s on 16 vCPUs (AMD EPYC)."]}